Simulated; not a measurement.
{"formula": "Ba2LaCu5S6", "space_group": "C2/m", "property": "lattice thermal conductivity", "of": {"temperature_K": 300}, "method": {"name": "the phonons' Boltzmann equation with three-phonon, four-phonon and isotope scattering, and wave-like tunnelling between branches, on forces from r²SCAN", "program": "The DFT code, phono3py 4.13 and FourPhonon 1.3, with our own scripts for the force constants", "known_error": "In our test of r²SCAN near 300 K on 7 crystals with such strongly damped phonons, it was typically a factor of 1.4 from the measured value, and mostly too low."}, "notes": ["The crystal is taken as perfectly ordered, and any mixing of its elements on one kind of site, as in a solid solution, would usually lower the conductivity, and greatly if their masses differ widely.", "The conductivity is a mean over directions, for the perfect lattice as it is at 0 K, whether or not that survives to this temperature.", "The force constants were fitted to the forces in 100 randomly displaced supercells, with Born charges found by perturbation theory with r²SCAN.", "The strongest bonds set the cubic forces' share, which says little of a loosely held atom.", "The carriers' medians are weighted by the heat that each mode carries, and that of the free path needn't be the product of the other two. These medians follow whichever modes still carry the heat, so more scattering can raise them.", "Branches are counted from the lowest at each wavevector.", "The phonons' mesh has 650 wavevectors, and a listed mode's share of the heat is that of all its equivalent wavevectors together. The modes nearest Γ also stand for the longer waves that the mesh misses, so their shares, and those of the lowest frequencies, depend on the mesh.", "Tunnelling between branches is in the conductivity, and is left out of the shares of the heat and of the medians.", "An element's sites are numbered in the order in which the structure lists them.", "Wavevectors q are in the reciprocal axes of the conventional cell.", "The remaining notes are on the crystal's structure and ground state.", "r²SCAN puts Cu's and Ag's filled d levels too high, so such a compound's gap is typically 0.6 to 1.1 eV too narrow, and can close."], "caution": "Some of these results are doubtful; see the notes after them.", "structure": {"cell": {"a": 13.824, "b": 4.088, "c": 10.349, "beta": 91.73}, "sites": [["Ba", "4i", 0.2619, 0, 0.7644], ["La", "2a", 0, 0, 0], ["Cu", "2d", 0, 0.5, 0.5], ["Cu", "4i", 0.1121, 0, 0.4749], ["Cu", "4i", 0.4667, 0, 0.252], ["S", "4i", 0.0612, 0, 0.2641], ["S", "4i", 0.3498, 0, 0.4286], ["S", "4i", 0.3637, 0, 0.0679]], "relaxed_in": "r²SCAN", "starting_structure": "a guess, made by putting other elements into another crystal's structure, and relaxing or resizing it with learned potentials"}, "values": {"conductivity_W_per_m_K": 1.1, "conductivity_by_axis_W_per_m_K": {"a": 0.9, "b": 1.6, "c": 0.95}, "principal_conductivities_W_per_m_K": [0.84, 1.0, 1.6], "isotopically_pure_conductivity_W_per_m_K": 1.1, "conductivity_in_100_nm_grains_W_per_m_K": 0.91, "conductivity_by_axis_within_one_100_nm_grain_W_per_m_K": {"a": 0.7, "b": 1.3, "c": 0.77}, "frequency_below_which_heat_is_carried_in_100_nm_grains_cm-1": {"50%": 39, "90%": 108}, "percent_of_heat_by_the_lowest_three_branches_in_100_nm_grains": 69, "lattice_thermal_diffusivity_mm2_per_s": 0.61, "isochoric_heat_capacity_MJ_per_m3_K": 1.87, "heat_carriers": {"median_free_path_nm": 21, "median_speed_km_per_s": 2.1, "median_lifetime_ps": 9.2, "percent_of_heat_capacity_that_carries_half_the_heat": 0.47}, "frequency_below_which_heat_is_carried_cm-1": {"50%": 36, "90%": 94}, "percent_of_heat_by_frequency_cm-1": {"0 to 20": 21, "20 to 40": 40, "40 to 60": 19, "60 to 80": 8, "80 to 100": 3, "100 to 120": 3, "120 to 140": 1, "over 140": 4}, "percent_of_heat_by_branch": {"1": 24, "2": 26, "3": 25, "4": 5, "5": 5, "6": 1, "7 to 42": 14}, "modes_that_carry_the_most_heat": [{"branch": 3, "at": "q = (0, 1/13, 0)", "equivalent_wavevectors": 2, "frequency_cm-1": 30, "speed_km_per_s": 4.5, "lifetime_ps": 19, "percent_of_heat": 3.6}, {"branch": 3, "at": "q = (1/5, 0, 0)", "equivalent_wavevectors": 2, "frequency_cm-1": 18, "speed_km_per_s": 3.7, "lifetime_ps": 36, "percent_of_heat": 3.1}, {"branch": 3, "at": "q = (1/5, 1/13, 0)", "equivalent_wavevectors": 4, "frequency_cm-1": 36, "speed_km_per_s": 4.3, "lifetime_ps": 11, "percent_of_heat": 3.0}, {"branch": 3, "at": "q = (0, 1/13, 1/5)", "equivalent_wavevectors": 4, "frequency_cm-1": 39, "speed_km_per_s": 4.0, "lifetime_ps": 12, "percent_of_heat": 2.8}, {"branch": 1, "at": "q = (1/5, 1/13, 0)", "equivalent_wavevectors": 4, "frequency_cm-1": 18, "speed_km_per_s": 2.3, "lifetime_ps": 32, "percent_of_heat": 2.4}, {"branch": 1, "at": "q = (0, 1/13, 0)", "equivalent_wavevectors": 2, "frequency_cm-1": 15, "speed_km_per_s": 2.3, "lifetime_ps": 43, "percent_of_heat": 2.1}, {"branch": 2, "at": "q = (1/5, 1/13, 0)", "equivalent_wavevectors": 4, "frequency_cm-1": 19, "speed_km_per_s": 2.4, "lifetime_ps": 26, "percent_of_heat": 2.1}, {"branch": 2, "at": "q = (0, 0, 1/5)", "equivalent_wavevectors": 2, "frequency_cm-1": 15, "speed_km_per_s": 2.2, "lifetime_ps": 41, "percent_of_heat": 1.9}], "heat_capacity_weighted_anharmonic_linewidth_percent_of_frequency": 6.1, "cubic_forces_at_classical_thermal_displacements_percent_of_harmonic": 23, "four_phonon_percent_of_heat_carrying_phonons_scattering": 11, "tunnelling_percent_of_conductivity": 16}, "ground_state": {"method": "r²SCAN", "program": "dft", "energy_above_hull_meV_per_atom": 5, "magnetic_order": "none"}, "notes_on_the_results": {"notes": ["The direction of the lowest principal value lies 35° from a.", "The conductivity would be 12% higher without four-phonon scattering, and unchanged in the relaxation-time approximation.", "Our own correction for the longest sound waves, which phono3py's mesh samples poorly, gives 13% of the conductivity.", "The grains' walls are taken to scatter every phonon. The conductivity in grains includes 0.19 W/(m K) of tunnelling, which was calculated again with the walls' scattering added to the modes' widths. The values by axis within one grain include tunnelling.", "Tunnelling isn't calculated again for the mean values without four-phonon scattering and with one isotope of each element, but is held at 0.19 W/(m K).", "By the fitted force constants, the lowest optical mode at Γ is 53 cm⁻¹, moving the atoms mostly along b, with 74% of its kinetic energy on Cu (35% on Cu2 and 27% on Cu1), 13% on La and 12% on S; and the lowest mode of the waves that double the cell, at q = (0, 0, 1/2), is 28 cm⁻¹, moving the atoms mostly along a, with 44% of its kinetic energy on Ba, 22% on La, 18% on S (10% on S3) and 15% on Cu (14% on Cu3). Under 40 cm⁻¹ the fit can be off by tens of cm⁻¹, and can hide a weak instability. A mode can be low because its atoms are heavy, so these shares needn't show which atom is held most loosely.", "At 300 K its phonons are strongly damped. Heat then also shifts their frequencies, which is left out, and can change the value by a third or more.", "A separate calculation of its harmonic spectrum, by frozen waves, found no imaginary mode at its own wavevectors."]}, "run_times": {"this_property": ["Drawing of randomly displaced supercells: 2 s on 4 vCPUs (AMD EPYC).", "r²SCAN single point, 104 runs: from 9 s (42 atoms, 2×2×2 k-mesh) to 70 s (70 atoms, 24 k-points) on 16 vCPUs, summing to 34 min.", "r²SCAN DFPT permittivity and Born charges with their ground state (14 atoms, 96 k-points, further k-points of its own for the field's response): 58 s on 16 vCPUs (AMD EPYC).", "phono3py and FourPhonon, phonon Boltzmann transport with three-phonon scattering and randomly sampled four-phonon processes, after a fit of force constants to given forces (14 atoms, 650 three-phonon q-points): 9.0 min on 16 vCPUs (Intel Xeon).", "Together these used 12 vCPU-hours."]}}